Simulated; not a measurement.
{"series": "The hops that limit the travel of guests between the sites in bixbyite In2O3, at the charge +1", "what_changes": "the guest", "about": "These values are gathered from the members' own records, and the series may have further members that aren't given here. A pair of members is compared in the methods that have both. The methods disagree on it if two put it in opposite orders, each by more than any stated margin, and it's otherwise too close to tell if one is within that margin. Signs are counted likewise. A percentage is null where the mean size is within the margin. Agreement between methods doesn't show that they're right.", "quantities": [{"quantity": "the migration volume, in Å³", "methods_and_checks": ["Plane-wave PAW DFT, from supercells' stresses, with each method on its own lattice. This kind missed its check against measurements. The main methods missed five measured migration volumes, all small, by 93% of their mean size on average. Only one was in a host with a gap, germanium, where r²SCAN has the right sign but over twice the size. No saddle's anisotropy was checked. A migration volume can depend on the supercell's size, mostly in oxides and Ge. In r²SCAN a larger supercell changed 13 of 77 migration volumes by over 10% and 0.5 Å³, with a median of 19% among those. Ten of them were among the 32 in oxides, and two among the five in Ge."], "members": [{"member": "an interstitial Ag", "r²SCAN": 4.1, "HSE06": 4.0, "PBEsol": 4.0}, {"member": "an interstitial Au"}, {"member": "an interstitial Br", "note": "In its lowest form the added Br has taken a site of O, and the atom between the sites is the O that it ousted."}, {"member": "an interstitial Cl", "note": "In its lowest form the added Cl has taken a site of O, and the atom between the sites is the O that it ousted."}, {"member": "an interstitial Cu"}, {"member": "an interstitial H"}, {"member": "an interstitial K"}, {"member": "an interstitial Li"}, {"member": "an interstitial Na"}]}]}